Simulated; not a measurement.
{"formula": "Mg16Al12Sn", "space_group": "Cm", "property": "relaxed structure and formation energy", "method": {"name": "r²SCAN", "program": "dft", "known_error": "On alloys and other crystals with few anions or none in our tests, it missed measured formation enthalpies by 0.05 eV per atom and volumes by 1.5% on average. Its competing phases and elements may have used any of our builds. Put on one zero, their energies agreed within 0.13 meV per atom in nine of ten, but about one magnetic run in fifty ended in another state."}, "notes": ["A learned potential took the relaxation's first steps, and DFT finished it. No distortion of lower symmetry was looked for, except any that an order of spins or orbitals brings, so the crystal may be unstable against one.", "The values with spin–orbit coupling rest on a further run, with no atom moved. All the others leave it out.", "The hull is built from a list of measured and predicted phases of these elements, in the same method. Most of those were relaxed by a learned potential and then loosely by DFT, which in a few left the potential's cell as it was.", "The states at the Fermi level are averaged over about 0.1 eV.", "A label such as Mg1 counts that element's sites, in the structure's order.", "The formation energy is relative to hcp Mg, fcc Al and grey Sn.", "The relaxed crystal is itself among the listed phases, one from the Materials Project.", "r²SCAN puts grey tin, the reference for Sn, about 0.1 eV per atom too far below white tin, the metal (against the real difference in Mehl et al., arXiv:2010.07168). So a metal's formation energy can be about 0.1 eV too high for each Sn atom, as our fit to measured intermetallics also finds, with a wide scatter. That changes its energy above the hull only where elemental Sn is a competing phase."], "structure": {"cell": {"a": 10.486, "b": 14.643, "c": 9.073, "beta": 124.18}, "sites": [["Mg", "2a", 0, 0, 0], ["Mg", "2a", 0.0013, 0, 0.3434], ["Mg", "2a", 0.3137, 0, 0.0546], ["Mg", "2a", 0.3427, 0, 0.675], ["Mg", "4b", 0.0174, 0.3062, 0.6622], ["Mg", "4b", 0.0399, 0.3606, 0.3442], ["Mg", "4b", 0.201, 0.2014, 0.0262], ["Mg", "4b", 0.3306, 0.3235, 0.3533], ["Mg", "4b", 0.3484, 0.34, 0.7439], ["Mg", "4b", 0.4451, 0.1551, 0.9455], ["Al", "2a", 0.6364, 0, 0.1726], ["Al", "2a", 0.826, 0, 0.5266], ["Al", "4b", 0.0967, 0.0938, 0.7115], ["Al", "4b", 0.1841, 0.1855, 0.5263], ["Al", "4b", 0.2317, 0.4054, 0.9927], ["Al", "4b", 0.2684, 0.0921, 0.3335], ["Al", "4b", 0.497, 0.3149, 0.1568], ["Sn", "2a", 0.628, 0, 0.6537]], "relaxed_in": "r²SCAN", "before_relaxation": {"source": "a calculated one from the Alexandria database", "space_group": "Cm", "cell": {"a": 10.544, "b": 14.863, "c": 9.106, "beta": 124.49}, "sites": [["Mg", "2a", 0, 0, 0], ["Mg", "2a", 0.0018, 0, 0.3457], ["Mg", "2a", 0.3145, 0, 0.0575], ["Mg", "2a", 0.344, 0, 0.6806], ["Mg", "4b", 0.0178, 0.3036, 0.6628], ["Mg", "4b", 0.039, 0.359, 0.3435], ["Mg", "4b", 0.2019, 0.2014, 0.0283], ["Mg", "4b", 0.3297, 0.3253, 0.3509], ["Mg", "4b", 0.3476, 0.3405, 0.746], ["Mg", "4b", 0.4434, 0.1556, 0.9446], ["Al", "2a", 0.6331, 0, 0.1687], ["Al", "2a", 0.8249, 0, 0.526], ["Al", "4b", 0.0964, 0.093, 0.7129], ["Al", "4b", 0.1834, 0.185, 0.528], ["Al", "4b", 0.2308, 0.4051, 0.991], ["Al", "4b", 0.2697, 0.0917, 0.3371], ["Al", "4b", 0.4968, 0.3145, 0.157], ["Sn", "2a", 0.62, 0, 0.646]]}}, "values": {"formation_energy_eV_per_atom": -0.01, "energy_above_hull_meV_per_atom": 32, "cohesive_energy_eV_per_atom": 2.55, "band_gap_eV": 0.0, "states_at_fermi_level_per_eV_per_atom": 0.36, "unenhanced_sommerfeld_coefficient_mJ_per_K2_per_mol_of_atoms": 0.85, "density_g_per_cm3": 2.4, "volume_Å3_per_atom": 19.87, "magnetic_order": "none", "formation_energy_with_spin_orbit_eV_per_atom": -0.01, "band_gap_with_spin_orbit_eV": 0.0, "states_at_fermi_level_with_spin_orbit_per_eV_per_atom": 0.36, "dimensions_of_bonding": 3, "is_polar": true, "nearest_neighbours_Å": {"Al–Al": 2.66, "Mg–Al": 2.86, "Al–Sn": 2.89, "Mg–Mg": 3.02}, "neighbours": {"Mg1": "6 Mg (3 at 3.04, 1 at 3.11 and 2 at 3.55 Å), 6 Al (2 at 3.05, 2 at 3.07 and 2 at 3.10 Å) and 1 Sn at 3.36 Å", "Mg2": "12 Al at 3.09 to 3.22 Å and 4 Mg (1 at 3.11, 1 at 3.13 and 2 at 3.17 Å)", "Mg3 and Mg10": "5 Al at 2.88 to 3.23 Å and 8 Mg (7 at 3.04 to 3.18 and 1 at 3.62 to 3.65 Å)", "Mg4": "6 Al (2 at 3.05, 2 at 3.07 and 2 at 3.10 Å), 6 Mg at 3.06 to 3.62 Å and 1 Sn at 3.10 Å", "Mg5 and Mg9": "5 Al at 2.86 to 3.26 Å, 7 Mg at 3.02 to 3.45 Å and 1 Sn at 3.06 to 3.08 Å", "Mg6": "5 Al at 2.88 to 3.21 Å, 7 Mg at 3.05 to 3.51 Å and 1 Sn at 3.16 Å", "Mg7": "5 Al at 2.89 to 3.11 Å and 8 Mg at 3.05 to 3.55 Å", "Mg8": "7 Mg at 3.02 to 3.65 Å and 9 Al at 3.04 to 3.54 Å", "Al1, Al3 and Al7": "3 Al at 2.66 to 2.77 Å and 8 Mg at 2.88 to 3.22 Å", "Al2 and Al5": "3 Al at 2.66 to 2.77 Å, 1 Sn at 2.89 to 2.97 Å and 7 Mg at 2.93 to 3.26 Å", "Al4": "3 Al (1 at 2.68, 1 at 2.73 and 1 at 2.77 Å) and 9 Mg at 2.86 to 3.41 Å [distorted icosahedron]", "Al6": "3 Al (1 at 2.70, 1 at 2.72 and 1 at 2.73 Å), 8 Mg at 2.88 to 3.44 Å and 1 Sn at 3.49 Å [distorted icosahedron]", "Sn": "5 Al (1 at 2.89, 2 at 2.97 and 2 at 3.49 Å) and 8 Mg at 3.06 to 3.36 Å"}, "lowest_mixture_of_other_formulas": [{"formula": "Mg3Al2", "space_group": "P4_132", "share_of_atoms": 0.69, "formation_energy_eV_per_atom": -0.018, "structure_is_from": "OQMD"}, {"formula": "MgAl2", "space_group": "P6_3/mmc", "share_of_atoms": 0.207, "formation_energy_eV_per_atom": -0.012, "structure_is_from": "the Materials Project"}, {"formula": "Mg2Sn", "space_group": "Fm-3m", "share_of_atoms": 0.103, "formation_energy_eV_per_atom": -0.26, "structure_is_from": "the Materials Project"}], "energy_above_that_mixture_meV_per_atom": 32}, "notes_on_the_results": {"notes": ["Learned potentials relaxed some other structures of this formula and put them higher, and DFT didn't calculate them, so one may still be lower. The nearest are in space groups R3m and I-43m, and are estimated to lie about 5 and 15 meV per atom higher.", "No moments survive from a start with parallel spins."]}, "run_times": {"relaxation_and_ground_state": ["The learned potential PET-MAD, first guess at the structure, which DFT may not use (29 atoms): 14 s on 4 vCPUs (AMD EPYC).", "r²SCAN single point, 4 runs (29 atoms): from 12 s (60 k-points, light settings) to 37 s (180 k-points) on 16 vCPUs (AMD EPYC), summing to 98 s.", "r²SCAN relaxation, 2 runs (29 atoms): 44 s (72 k-points, 6 steps) and 75 s (180 k-points, 5 steps) on 16 vCPUs (AMD EPYC).", "r²SCAN single point with band energies (29 atoms, 90 k-points, bands at 149 k-points): 62 s on 16 vCPUs (AMD EPYC).", "r²SCAN single point with density of states (29 atoms, 32 k-points, 256-point k-mesh for the density of states): 29 s on 16 vCPUs (AMD EPYC).", "r²SCAN+SOC single point with density of states (29 atoms, 32 k-points, 256-point k-mesh for the density of states): 1.8 min on 16 vCPUs (AMD EPYC).", "Together these used 1.9 vCPU-hours."]}}